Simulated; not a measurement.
{"formula": "RbAgF4", "space_group": "I4/mcm", "property": "relaxed structure and formation energy", "method": {"name": "r²SCAN", "program": "dft", "known_error": "On oxides and halides in our tests, it missed measured formation enthalpies by 0.07 eV per atom and volumes by 1% on average. Its competing phases and elements may have used any of our builds. Put on one zero, their energies agreed within 0.13 meV per atom in nine of ten, but about one magnetic run in fifty ended in another state."}, "notes": ["A learned potential took the relaxation's first steps, and DFT finished it. No distortion of lower symmetry was looked for, except any that an order of spins or orbitals brings, so the crystal may be unstable against one.", "The hull is built from a list of measured and predicted phases of these elements, in the same method. Most of those were relaxed by a learned potential and then loosely by DFT, which in a few left the potential's cell as it was.", "In our tests the cohesive energies of 22 transition metals missed by 0.4 eV per atom on average, and a compound carries its elements' errors in proportion.", "The formation energy is relative to bcc Rb, fcc Ag and F₂ molecules.", "In our tests on oxides and fluorides of Cu or Ag that is beyond divalent, the gap in r²SCAN was typically 45 to 65% narrower than HSE06's, which may itself be too wide."], "caution": "Some of these results are doubtful; see the notes after them.", "values": {"formation_energy_eV_per_atom": -1.912, "energy_above_hull_meV_per_atom": 9, "cohesive_energy_eV_per_atom": 3.1, "band_gap_eV": 2.33, "gap_is_direct": false, "least_direct_gap_eV": 2.4, "density_g_per_cm3": 4.08, "volume_Å3_per_atom": 18.26, "magnetic_order": "none", "dimensions_of_bonding": 3, "is_polar": false, "nearest_neighbours_Å": {"Ag–F": 1.92, "Rb–F": 2.83}, "neighbours": {"Rb": "8 F at 2.83 Å [RbF₈ square antiprism]", "Ag": "4 F at 1.92 Å [AgF₄ square]", "F": "1 Ag at 1.92 Å and 2 Rb at 2.83 Å"}, "lowest_mixture_of_other_formulas": [{"formula": "Rb2AgF6", "space_group": "C2/m", "share_of_atoms": 0.409, "formation_energy_eV_per_atom": -2.02, "structure_is_from": "OQMD"}, {"formula": "RbAg2F7", "space_group": "C2/c", "share_of_atoms": 0.303, "formation_energy_eV_per_atom": -1.618, "structure_is_by_analogy": true}, {"formula": "Rb3Ag4F12", "space_group": "Im-3m", "share_of_atoms": 0.288, "formation_energy_eV_per_atom": -1.905, "structure_is_from": "Alexandria"}], "energy_above_that_mixture_meV_per_atom": -47}, "structure": {"cell": {"a": 5.984, "c": 12.238}, "sites": [["Rb", "4a", 0, 0, 0.25], ["Ag", "4d", 0, 0.5, 0], ["F", "16l", 0.1626, 0.6626, 0.1094]], "relaxed_in": "r²SCAN", "before_relaxation": {"source": "a calculated one, made by putting other elements into a structure from the Materials Project or the Crystallography Open Database and relaxing it with the learned potential PET-OMat", "space_group": "I4/mcm", "cell": {"a": 6.221, "c": 12.213}, "sites": [["Rb", "4a", 0, 0, 0.25], ["Ag", "4d", 0, 0.5, 0], ["F", "16l", 0.1571, 0.6571, 0.1116]]}}, "notes_on_the_results": {"notes": ["The crystal lies 9 meV per atom above another structure of this formula, one built by analogy with a form of RbMnF₄, in space group P2_1/c. That structure has a formation energy of −1.921 eV per atom and 17.4 Å³ per atom, and is listed with 24 atoms in its primitive cell. On its own mesh of k-points, that structure's gap is 1.9 eV in r²SCAN.", "No moments survive from a start with parallel spins.", "The band gap is indirect, from the zone-boundary point k = (0, 0, 1) to the zone-boundary point k = (0.5, 0.5, 0). The least direct gap lies at the zone-boundary point k = (0.5, 0.5, 0). Here k is in the reciprocal axes of the conventional cell."]}, "run_times": {"relaxation_and_ground_state": ["r²SCAN single point, 2 runs (12 atoms): 11 s (200 k-points) and 16 s (75 k-points, spin-polarised) on 4 vCPUs (Intel Xeon).", "r²SCAN relaxation (12 atoms, 75 k-points, 4 steps): 11 s on 4 vCPUs (Intel Xeon).", "r²SCAN single point with band energies, 3 runs (12 atoms, 75 k-points): from 7 s (bands at 10 k-points) to 12 s (bands at 50 k-points) on 4 vCPUs (AMD EPYC), summing to 28 s.", "Together these used 4.4 vCPU-minutes."]}}